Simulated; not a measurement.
{"formula": "SrMg2Br6", "space_group": "P-31m", "property": "orbital make-up of the electronic states", "method": {"name": "r²SCAN+rVV10, with Löwdin's projections of the states", "program": "our DFT code", "known_error": "In our tests on 61 crystals, our DFT code and VASP agreed within 0.05 eV on a centre and 1 point on a share nine times in ten, but another choice of orbitals often changes a share by 10 to 60% of itself, and typically moves a centre by 0.1 eV, or by 0.3 for an early metal's d and 0.7 for a metal's p."}, "notes": ["Our DFT code projects the states on free atoms' orbitals, made orthogonal by Löwdin's method, and our own script averages over energy, so counts and shares are approximate.", "A shell's centre is the mean energy of the middle 80% of its filled states, over all its element's atoms, and its marks are the means around their 10% and 90% points. Its count includes its share of the bonds, so a formally empty shell has one too.", "Energies are from the valence-band top, and states are counted down to −17 eV. A shell may have gaps between its marks, so its centre is a mean and needn't be a level. Weight in a distant band can pull a mark far out, and the centre too.", "The shares of the highest filled and the lowest empty state are means over any states that are degenerate with them. Those within 0.3 eV can differ, since a flatter band nearby can outweigh that state.", "The empty d shell of Sr is projected on for the shares, and not for the counts.", "The d shell of Sr is wide enough to take in part of the neighbours' states, so its weight in the filled states can be too high.", "These states are calculated without spin–orbit coupling, which would split Br 4p.", "The remaining notes are on the crystal's structure and ground state.", "The gap of a halide in r²SCAN+rVV10 is typically 25 to 35% too narrow, by our tests."], "caution": "Some of these results are doubtful; see the notes after them.", "structure": {"cell": {"a": 6.856, "c": 6.55}, "sites": [["Sr", "1a", 0, 0, 0], ["Mg", "2d", "1/3", "2/3", 0.5], ["Br", "6k", 0.3627, 0, 0.2683]], "relaxed_in": "r²SCAN+rVV10", "starting_structure": "a calculated one from the Alexandria database"}, "values": {"filled_shells": {"Br 4p": {"electrons_per_atom": 5.8, "centre_eV": -1.33, "lower_mark_eV": -2.9, "upper_mark_eV": -0.3}}, "shares_within_0.3_eV_of_the_valence_band_top_percent": {"Br 4p": 98, "Sr 4d": 1, "the rest": 1}, "shares_within_0.3_eV_of_the_conduction_band_bottom_percent": {"Br 4p": 4, "Sr 4d": 2, "the rest": 95}, "shares_of_the_highest_filled_state_percent": {"Br 4p": 99}, "shares_of_the_lowest_empty_state_percent": {"Br 4p": 1, "Sr 4d": 1, "the rest": 98}}, "ground_state": {"method": "r²SCAN+rVV10", "program": "our DFT code", "energy_above_hull_meV_per_atom": 33, "magnetic_order": "none"}, "notes_on_the_results": {"notes": ["The rest of the states lies in shells that aren't named, such as most elements' outer s, or in no orbital, as between the atoms. At the conduction-band bottom it is so large that the named shells are a poor description. Most metals' empty p shells aren't projected on, so their neighbours' counts and shares take in part of that weight."]}, "run_times": {"this_property": ["Our DFT code, r²SCAN+rVV10 single point with density of states, 2 runs (9 atoms, 100 k-points, 900-point k-mesh for the density of states): 10 to 17 s each on 16 vCPUs (Intel Xeon).", "Of these, the runs added for the analysis of the shells (methods run: r²SCAN+rVV10) used 2.7 vCPU-minutes.", "Of these, the runs added for the analysis of the band edges (methods run: r²SCAN+rVV10) used 4.5 vCPU-minutes.", "A calculation may also rest on runs that weren't added for it."]}}